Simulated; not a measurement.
{"title": "Selective deposition: binding and first reactions of Ru(tmm)(CO)₃ [tricarbonyl(trimethylenemethane)ruthenium] on bare W(110)", "notation": "A star marks what is bound to the surface. tmm is trimethylenemethane and CO is carbonyl.", "series": [{"series": "Selective deposition: Ru(tmm)(CO)₃ [tricarbonyl(trimethylenemethane)ruthenium] on each surface", "what_changes": "the surface"}, {"series": "Selective deposition: each precursor on bare W(110)", "what_changes": "the precursor"}], "method": {"slab": "The slab was cut from the bulk crystal, with 4 atomic layers. The lowest 2 are held at the bulk's places. For this record DFT relaxed all but the 32 held atoms of the slab's 64 (W₆₄), in a periodic cell of 10.95 by 10.95 Å at 109° (1.13 nm²) that is 27.5 Å high.", "dft": "Plane-wave PAW DFT, with a cutoff of 540 eV (around which the plane waves fade out), a 3×3 mesh of k-points centred on Γ, Gaussian smearing of 0.2 eV and a dipole correction. Each gas is one molecule in a box, at the same cutoff. Structures were converged on r²SCAN+rVV10's own forces, to 0.03 eV/Å unless a doubt says otherwise, by our optimiser, in which a learned potential only chooses the next point. Each energy is then a single point with a search for lower electronic states, magnetic ones included. The values in optB88-vdW, rev-vdW-DF2 and RPBE are such single points on r²SCAN+rVV10's structures, and not those methods' own minima or saddles. RPBE has no dispersion term, so can put a state that dispersion binds, as it does a large adsorbed molecule, far too high.", "search_for_poses": "Poses of the whole molecule were proposed by the learned potential PET-MAD-S 1.6.0 and another learned potential, from 240 starts and by brief heating. DFT relaxed 6 of the lowest. The bound state is the lowest that stayed whole, of those and of the reactions' own starts, and a lower one may exist.", "search_for_reactions": "The sorts of reaction were chosen by rule, from the molecule's groups and the face's sites. Each was searched with the potential PET-MAD (PET-MAD-S 1.6, learned from r²SCAN without spin), with D3(BJ) added, from many docked starts at a few sites of each kind and from the lowest poses, by climbing from half-made bonds and by driving them. DFT followed the likeliest paths of the likeliest sorts, going by their tops and by how firmly their products are held. A product is its own path's, and a lower one may lie at another site. A saddle has a negative curvature in DFT, and was followed down on both sides. No barrier was searched for between the gas, the bound state and a path's own start. A lower path, or another reaction altogether, may exist.", "warnings": "The optimiser's points go through the program's interface for dynamics, which can warn of a trajectory's energy whenever the search jumps to an unrelated structure. A real change of electronic state at a given structure shows against its single point, and is then listed as a doubt.", "states": "All of these are r²SCAN+rVV10's, unless a key names another method. An atom's number is its place in the cell, and a bonded neighbour is any atom within about 1.3 times the sum of the covalent radii, which at a saddle can be a mere contact. Energies count from the surface before the step, with any arriving gas far away. An imaginary wavenumber is from DFT's curvature along a direction that the optimiser's model gave, so its size is a lower limit. Where a molecule has no bound empty level, its LUMO is a state of its box. A d band's centre is taken from 10 eV below the Fermi level to 5 eV above. The dipole is the whole cell's, and is positive where its positive end is on top. Lists of vibrations hold the other atoms still, and so can give a smaller imaginary one. Positions are those of the molecule and the atoms that hold it, with the vacuum along +z."}, "known_errors": ["This method's transition states missed our check against measurements: r²SCAN+rVV10 put 18 of 19, mostly of small molecules on silicon and metals, lower against the gas than experiments do, and was off by 0.38 eV on average (76% of their mean size, or 3.7 decades in a rate at 250 °C), and rev-vdW-DF2 by 0.30 eV (59%). A second check judged r²SCAN+rVV10's mean errors by pass marks that we fixed beforehand. Its measurements are mostly of small molecules, and its desorptions mostly of weakly bound ones, near 200 K. The 55 free-energy barriers to desorption from metals were 22% off, mostly too high, which passes, but is no better than guessing one value for all (rev-vdW-DF2 was 30% off, mostly too low, and misses). Without Au and Ag r²SCAN+rVV10's error is 32%, which would miss. The 31 on bare oxides and graphite were 18% off, which passes (rev-vdW-DF2 was 29% off, and misses). The 20 prefactors of desorption were 1.5 decades off, mostly too high, which only just passes, but is no better than guessing one value for all. The 16 free-energy barriers to a first reaction on metals were 26% off, mostly too low, which misses (rev-vdW-DF2 was 26% off, mostly too low, and misses). The 14 free-energy barriers to a layer's decomposition on metals were 51% off, mostly too high, which misses, and is no better than guessing one value for all (rev-vdW-DF2 was 50% off, and misses). The worst was four times too high, in a perfect layer that left its fragments no free site, and 3 more layers gave no value. The 10 chances that a precursor reacts at a collision were 4.2 decades off, too high in 8, which misses, and is no better than guessing one value for all (rev-vdW-DF2 was 4.0 decades off, too high in 8, and misses). About half of those references are our estimates from the dose that saturates a face, whereas the calculation is for its best site. The 12 chances that H₂ or CH₄ reacts at a collision with a metal were 1.6 decades off, too high in 12, which passes (rev-vdW-DF2 was 1.0 decades off, too high in 10, and passes). The 43 full layers' densities were 27% off, which misses. On metals the outcome was right for 42 of 43 molecules that react on heating, and 18 of 27 that leave whole, which misses. Another 5 of its slowest cases hadn't ended. No rate was checked for a precursor of Mo, Ru or Hf, on a native oxide, or for any precursor on a layer.", "In r²SCAN+rVV10, 39 bound states moved by 0.02 eV on average (1% of the binding), and by 0.2 eV at most. The tops of 34 fastest reactions moved by 0.11 eV (11% of the barrier): four were lower by 0.1 to 0.5 eV, and three were higher, the worst by 0.8 and 1.2 eV. Once a slower reaction's top fell by 0.5 eV, which made it the fastest. Both searches share their potentials and their rules for sites, so they can miss the same path.", "Outside the rates, energies are electronic ones, extrapolated to no smearing, with no zero-point, thermal or entropy terms and no spin–orbit coupling. They hold for this slab and coverage, and the slab's size wasn't varied for this case.", "The face is one ideal slab, without steps, defects or impurities other than any that its description names, and it carries one such molecule in each cell.", "These are calculated steps on ideal slabs, and no forecast of whether or where a film grows, even where the methods agree. A rule that we built on such steps called 22 of 50 published cases of selective deposition rightly (44%), where always saying “no selectivity” gets 25."], "doubts": ["Some of these results are doubtful; see the notes after them."], "binding": {"value": {"quantity": "adsorption energy, which is negative where it binds. With its sign turned it's the barrier to desorption, if none lies in the way of adsorption", "eV": {"r²SCAN+rVV10": -6.13, "optB88-vdW": -4.94, "rev-vdW-DF2": -5.33, "RPBE": -2.8}, "agreement": "The slab's 3 methods with dispersion agree on the sign, and span 1.19 eV, or 19% of r²SCAN+rVV10's value. RPBE, without dispersion, has the same sign as r²SCAN+rVV10."}, "relaxed_poses_above_the_lowest_in_r²SCAN+rVV10_eV": "0.00, 0.02, 0.56, 0.76, 0.79, 0.79. These are the relaxations' own energies, before any search for a lower magnetic state.", "held_by": "12 bonds between its C and the face's W, 3 bonds between its Ru and the face's W, 3 bonds between its O and the face's W and 1 bond between its H and the face's W", "shortest_distances_Å": {"its C to the face's W": 2.08, "its Ru to the face's W": 2.59, "its O to the face's W": 2.01}, "its_most_stretched_bond": "Ru–C, by 74%", "states": {"the surface alone": {"bonded_neighbours_Å": {"W57": "10 W at 2.68 to 3.16", "W58": "10 W at 2.68 to 3.16"}, "bader_charges_e": {"W57": -0.06, "W58": -0.06}, "work_function_eV": 4.99, "d_band_centres_from_the_fermi_level_eV": {"W57": -0.2, "W58": -0.2}, "dipole_e_Å": 0.06}, "the free molecule": {"bonded_neighbours_Å": {"Ru65": "C78 1.91, C76 1.91, C80 1.91, C67 2.08, C66 2.24, C69 2.24, C68 2.24", "C76": "O77 1.14, Ru65 1.91"}, "bader_charges_e": {"Ru65": 0.9, "C76": 1.01}, "homo_lumo_gap_eV": {"r²SCAN+rVV10": 5.03}}, "the bound molecule": {"bonded_neighbours_Å": {"W57": "C80 2.26, C76 2.36, Ru65 2.59, 10 W at 2.64 to 3.31", "W58": "C76 2.08, 10 W at 2.67 to 3.31, Ru65 3.10", "Ru65": "C78 1.86, C76 1.98, C80 2.02, C66 2.17, W57 2.59, W62 3.09, W58 3.10", "C76": "O77 1.38, Ru65 1.98, W58 2.08, W57 2.36, W53 2.37"}, "bader_charges_e": {"W57": 0.44, "W58": 0.27, "Ru65": 0.62, "C76": -0.22, "sum over the atoms from the gas": -3.31}, "work_function_eV": 4.84, "dipole_e_Å": 0.15}}, "vibrations": {"method": "r²SCAN+rVV10, harmonic, with imaginary wavenumbers written as negative", "moving_atoms": "C7H6O3Ru", "zero_point_energy_less_the_reactants_eV": -0.2, "wavenumbers_per_cm": [3129, 3092, 3056, 2813, 2498, 2243, 2030, 1451, 1411, 1368, 1287, 1257, 1153, 1094, 1062, 1048, 1040, 1022, 1008, 937, 854, 750, 708, 654, 640, 579, 573, 537, 507, 501, 492, 482, 468, 435, 424, 399, 380, 366, 337, 328, 319, 253, 228, 207, 181, 169, 153, 120, 102, 59, 55]}, "positions_Å": "W50 2.84 7.67 12.69; W51 1.84 10.32 12.65; W53 -4.56 5.11 12.69; W54 -5.46 7.70 12.76; W57 -1.91 5.15 12.59; W58 -2.66 7.82 12.64; W60 -0.95 2.60 12.82; W61 0.87 5.16 12.73; W62 0.08 7.79 12.79; W63 -0.94 10.37 12.63; Ru65 -1.42 6.14 14.93; C66 -0.46 7.75 16.03; C67 0.45 8.23 15.02; C68 0.38 9.55 14.37; C69 1.60 7.45 14.62; H70 0.03 7.31 16.90; H71 -1.24 8.45 16.31; H72 -0.41 10.18 14.83; H73 1.38 10.11 14.59; H74 1.70 6.50 15.16; H75 2.57 8.04 14.71; C76 -3.19 6.43 14.10; O77 -4.52 6.28 14.42; C78 -2.03 5.39 16.52; O79 -2.46 4.90 17.47; C80 -0.54 4.45 14.24; O81 -0.64 3.19 14.71"}, "reactions": [{"sort": "scission of one of its C–H bonds", "equation": "Ru(tmm)(CO)₃ → C₇H₅O₃Ru* + H*, by C–H scission", "reacting_bonds": {"where_the_path's_search_began": "at a C bonded to one C, two H and one Ru, with the molecule's H brought to a W atom bonded to ten W, and its C to a W atom bonded to ten W", "bonds_to_break": ["C68–H73"], "pairs_that_the_search_drew_together": ["H73–W51", "C68–W63"]}, "outcome": "One saddle was found on the path.", "values": [{"quantity": "barrier, from the bound molecule to the highest saddle", "eV": {"r²SCAN+rVV10": 0.35, "optB88-vdW": 0.35, "rev-vdW-DF2": 0.33, "RPBE": 0.36}, "agreement": "The slab's 3 methods with dispersion span 0.02 eV, or 6% of r²SCAN+rVV10's value."}, {"quantity": "energy of the highest saddle, from the reactants apart", "eV": {"r²SCAN+rVV10": -5.78, "optB88-vdW": -4.58, "rev-vdW-DF2": -5.0, "RPBE": -2.44}, "agreement": "The slab's 3 methods with dispersion agree on the sign, and span 1.20 eV, or 21% of r²SCAN+rVV10's value. RPBE, without dispersion, has the same sign as r²SCAN+rVV10."}, {"quantity": "reaction energy with all the products on the surface, from the reactants apart", "eV": {"r²SCAN+rVV10": -6.82, "optB88-vdW": -5.52, "rev-vdW-DF2": -5.94, "RPBE": -3.38}, "agreement": "The slab's 3 methods with dispersion agree on the sign, and span 1.30 eV, or 19% of r²SCAN+rVV10's value. RPBE, without dispersion, has the same sign as r²SCAN+rVV10."}], "states": [{"state": "the path's start", "is": "a minimum", "energy_eV": -6.13, "lengths_Å": {"C68–H73": 1.17, "H73–W51": 2.01, "C68–W63": 2.33}, "bonded_neighbours_Å": {"W51": "H73 2.01, C68 2.38, 10 W at 2.67 to 3.14", "W63": "C68 2.33, 10 W at 2.64 to 3.15", "C68": "H72 1.11, H73 1.17, C67 1.47, W63 2.33, W51 2.38, W62 2.39", "H73": "C68 1.17, W51 2.01"}, "bader_charges_e": {"W51": 0.14, "W63": 0.18, "C68": -0.51, "H73": -0.04, "sum over the atoms from the gas": -3.31}, "work_function_eV": 4.84, "dipole_e_Å": 0.15, "other_bonds_since_the_reactants": "W50–C69, W50–H75, W51–C68, W53–C76, W53–O77, W54–O77, W57–Ru65, W57–C76 and 10 more formed, and Ru65–C67, Ru65–C68 and Ru65–C69 parted"}, {"state": "the saddle", "is": "a saddle", "energy_eV": -5.78, "lengths_Å": {"C68–H73": 1.66, "H73–W51": 1.79, "C68–W63": 2.25}, "imaginary_wavenumber_per_cm": 819, "bonded_neighbours_Å": {"W51": "H73 1.79, C68 2.27, 10 W at 2.75 to 3.16", "W63": "H72 2.16, C68 2.25, 10 W at 2.64 to 3.17", "C68": "H72 1.13, C67 1.44, W63 2.25, W51 2.27, W62 2.29", "H73": "W51 1.79"}, "bader_charges_e": {"W51": 0.3, "W63": 0.21, "C68": -0.63, "H73": -0.18, "sum over the atoms from the gas": -3.53}, "dipole_e_Å": 0.11, "other_bonds_since_the_reactants": "W50–C69, W50–H75, W53–C76, W53–O77, W54–O77, W57–Ru65, W57–C76, W57–C80 and 11 more formed, and Ru65–C67, Ru65–C68 and Ru65–C69 parted"}, {"state": "the path's end", "is": "a minimum", "energy_eV": -6.82, "lengths_Å": {"C68–H73": 3.09, "H73–W51": 2.02, "C68–W63": 2.24}, "bonded_neighbours_Å": {"W51": "H73 2.02, C68 2.19, 10 W at 2.72 to 3.18", "W63": "H72 2.10, C68 2.24, 10 W at 2.64 to 3.17", "C68": "H72 1.14, C67 1.44, W51 2.19, W63 2.24, W62 2.30", "H73": "W52 1.92, W56 2.02, W51 2.02"}, "bader_charges_e": {"W51": 0.42, "W63": 0.25, "C68": -0.73, "H73": -0.49, "sum over the atoms from the gas": -3.99}, "work_function_eV": 4.94, "dipole_e_Å": 0.08, "other_bonds_since_the_reactants": "W50–C69, W50–H75, W51–C68, W52–H73, W53–C76, W53–O77, W54–O77, W56–H73 and 14 more formed, and Ru65–C67, Ru65–C68 and Ru65–C69 parted"}], "vibrations_at_its_top": {"method": "r²SCAN+rVV10, harmonic, with imaginary wavenumbers written as negative", "moving_atoms": "C7H6O3Ru", "zero_point_energy_less_the_reactants_eV": -0.33, "wavenumbers_per_cm": [3133, 3095, 3059, 2682, 2504, 2036, 1734, 1450, 1401, 1323, 1283, 1146, 1098, 1058, 1056, 1049, 1033, 953, 905, 895, 749, 669, 639, 610, 576, 560, 523, 516, 489, 477, 462, 450, 424, 396, 386, 373, 366, 346, 326, 308, 253, 224, 211, 182, 175, 160, 125, 108, 59, 55, -816]}, "positions_Å": {"the saddle": "W50 6.50 -2.65 12.68; W51 5.48 0.00 12.72; W53 -0.91 -5.21 12.69; W54 -1.81 -2.63 12.76; W57 1.75 -5.17 12.59; W58 0.98 -2.51 12.63; W60 2.71 -7.72 12.82; W61 4.53 -5.15 12.73; W62 3.74 -2.52 12.76; W63 2.69 0.06 12.62; Ru65 2.28 -4.15 14.90; C66 3.21 -2.49 16.00; C67 4.13 -2.01 15.00; C68 4.00 -0.79 14.24; C69 5.27 -2.83 14.61; H70 3.69 -2.90 16.89; H71 2.41 -1.79 16.25; H72 3.22 -0.12 14.70; H73 5.24 0.29 14.46; H74 5.35 -3.76 15.17; H75 6.24 -2.24 14.68; C76 0.48 -3.89 14.11; O77 -0.84 -4.06 14.43; C78 1.71 -4.85 16.54; O79 1.31 -5.31 17.51; C80 3.12 -5.86 14.24; O81 3.02 -7.12 14.72", "the path's end": "W50 6.50 -2.64 12.68; W51 5.48 -0.02 12.72; W52 4.54 2.59 12.62; W53 -0.91 -5.21 12.69; W54 -1.81 -2.63 12.76; W56 7.30 2.53 12.61; W57 1.75 -5.18 12.58; W58 0.99 -2.51 12.63; W60 2.69 -7.73 12.83; W61 4.53 -5.15 12.73; W62 3.73 -2.54 12.75; W63 2.69 0.06 12.63; Ru65 2.31 -4.13 14.88; C66 3.22 -2.44 15.98; C67 4.16 -1.98 14.98; C68 4.06 -0.78 14.20; C69 5.26 -2.85 14.60; H70 3.68 -2.85 16.87; H71 2.42 -1.73 16.21; H72 3.24 -0.13 14.65; H73 5.84 1.70 13.72; H74 5.33 -3.77 15.17; H75 6.25 -2.29 14.66; C76 0.50 -3.90 14.10; O77 -0.82 -4.08 14.44; C78 1.75 -4.81 16.54; O79 1.36 -5.24 17.53; C80 3.13 -5.88 14.23; O81 3.02 -7.13 14.72"}}, {"sort": "scission of its Ru–CO bond", "equation": "Ru(tmm)(CO)₃ → Ru(tmm)(CO)₂* + CO*", "reacting_bonds": {"where_the_path's_search_began": "with the molecule's Ru brought to a W atom bonded to ten W, and its C to a W atom bonded to ten W", "bonds_to_break": ["Ru65–C80"], "pairs_that_the_search_drew_together": ["Ru65–W57", "C80–W61"]}, "outcome": "One saddle was found on the path. The product has a lower form, which a learned potential found and DFT relaxed, and the way to it wasn't calculated. The reaction energy is that form's.", "values": [{"quantity": "barrier, from the bound molecule to the highest saddle", "eV": {"r²SCAN+rVV10": 0.4, "optB88-vdW": 0.39, "rev-vdW-DF2": 0.41, "RPBE": 0.38}, "agreement": "The slab's 3 methods with dispersion span 0.02 eV, or 5% of r²SCAN+rVV10's value."}, {"quantity": "energy of the highest saddle, from the reactants apart", "eV": {"r²SCAN+rVV10": -5.73, "optB88-vdW": -4.55, "rev-vdW-DF2": -4.92, "RPBE": -2.42}, "agreement": "The slab's 3 methods with dispersion agree on the sign, and span 1.18 eV, or 21% of r²SCAN+rVV10's value. RPBE, without dispersion, has the same sign as r²SCAN+rVV10."}, {"quantity": "reaction energy with all the products on the surface, from the reactants apart", "eV": {"r²SCAN+rVV10": -6.37, "optB88-vdW": -5.12, "rev-vdW-DF2": -5.49, "RPBE": -2.98}, "agreement": "The slab's 3 methods with dispersion agree on the sign, and span 1.25 eV, or 20% of r²SCAN+rVV10's value. RPBE, without dispersion, has the same sign as r²SCAN+rVV10."}], "states": [{"state": "the saddle", "is": "a saddle", "energy_eV": -5.73, "lengths_Å": {"Ru65–C80": 2.66, "Ru65–W57": 2.51, "C80–W61": 2.02}, "imaginary_wavenumber_per_cm": 164, "bonded_neighbours_Å": {"W57": "C76 2.46, C80 2.56, Ru65 2.51, 10 W at 2.64 to 3.32", "W61": "C80 2.02, 10 W at 2.71 to 3.22", "Ru65": "C78 1.89, C76 1.96, C66 2.22, W57 2.51, W58 2.89, W62 2.93", "C80": "O81 1.27, W61 2.02, W60 2.26, W57 2.56"}, "bader_charges_e": {"W57": 0.38, "W61": 0.39, "Ru65": 0.36, "C80": 0.03, "sum over the atoms from the gas": -3.29}, "work_function_eV": 4.69, "dipole_e_Å": 0.24, "other_bonds_since_the_reactants": "W50–C69, W50–H75, W51–C68, W51–H73, W53–C76, W53–O77, W54–O77, W57–C76 and 9 more formed, and Ru65–C67, Ru65–C68 and Ru65–C69 parted"}, {"state": "the settled product", "bonded_neighbours_Å": {"W57": "Ru65 2.49, 10 W at 2.65 to 3.20", "W61": "10 W at 2.65 to 3.17", "Ru65": "C78 1.89, C76 1.98, C66 2.14, W57 2.49, W58 2.68, W62 3.04", "C80": "O81 1.26, W64 1.99, W49 2.21"}, "bader_charges_e": {"W57": 0.2, "W61": 0.22, "Ru65": 0.25, "C80": 0.01}, "work_function_eV": 4.69, "dipole_e_Å": 0.24}]}, {"sort": "scission of its Ru–tmm bond", "equation": "Ru(tmm)(CO)₃ → Ru(CO)₃* + tmm*", "reacting_bonds": {"where_the_path's_search_began": "with only the ligand brought to a W atom bonded to ten W", "bonds_to_break": ["Ru65–C66", "Ru65–C67", "Ru65–C68", "Ru65–C69"], "pairs_that_the_search_drew_together": ["C68–W57"]}, "outcome": "One saddle was found on the path. The product has a lower form, which a learned potential found and DFT relaxed, and the way to it wasn't calculated. The reaction energy is that form's.", "doubts": ["Some of these results are doubtful; see the notes after them."], "values": [{"quantity": "barrier, from the bound molecule to the highest saddle", "eV": {"optB88-vdW": 0.91, "rev-vdW-DF2": 0.99, "RPBE": 0.9}}, {"quantity": "energy of the highest saddle, from the reactants apart", "eV": {"optB88-vdW": -4.02, "rev-vdW-DF2": -4.34, "RPBE": -1.91}}, {"quantity": "reaction energy with all the products on the surface, from the reactants apart", "eV": {"r²SCAN+rVV10": -6.42, "optB88-vdW": -5.16, "rev-vdW-DF2": -5.56, "RPBE": -2.88}, "agreement": "The slab's 3 methods with dispersion agree on the sign, and span 1.26 eV, or 20% of r²SCAN+rVV10's value. RPBE, without dispersion, has the same sign as r²SCAN+rVV10."}], "states": [{"state": "the saddle", "is": "a saddle", "lengths_Å": {"Ru65–C66": 2.65, "Ru65–C67": 3.74, "Ru65–C68": 4.32, "Ru65–C69": 4.78, "C68–W57": 2.31}, "imaginary_wavenumber_per_cm": 86, "bonded_neighbours_Å": {"W57": "C67 2.21, C68 2.31, C69 2.38, 10 W at 2.75 to 3.19", "Ru65": "C76 1.92, C78 1.93, C80 2.15, W56 2.53, W55 2.78, W60 2.79", "C66": "H70 1.08, H71 1.09, C67 1.41", "C67": "C66 1.41, C68 1.46, C69 1.49, W57 2.21", "C68": "H72 1.10, H73 1.13, C67 1.46, W57 2.31, W58 2.44", "C69": "H74 1.11, H75 1.14, C67 1.49, W61 2.36, W57 2.38, W62 2.45"}, "bader_charges_e": {"W57": 0.41, "Ru65": 0.26, "C66": -0.14, "C67": -0.15, "C68": -0.4, "C69": -0.48, "sum over the atoms from the gas": -2.9}, "work_function_eV": 4.73, "dipole_e_Å": 0.22, "other_bonds_since_the_reactants": "W52–C80, W52–O81, W55–Ru65, W56–Ru65, W56–C80, W58–C68, W58–H73, W59–C78 and 6 more formed"}, {"state": "the settled product", "bonded_neighbours_Å": {"W57": "C67 2.16, C68 2.33, C69 2.43, C66 2.45, 10 W at 2.66 to 3.24", "Ru65": "C76 1.91, C80 2.24, C78 2.24, W55 2.41, W60 2.64, W59 2.89, W56 2.91", "C66": "H70 1.09, H71 1.09, C67 1.42, W57 2.45", "C67": "C66 1.42, C68 1.45, C69 1.48, W57 2.16", "C68": "H72 1.09, H73 1.13, C67 1.45, W57 2.33, W58 2.45", "C69": "H74 1.12, H75 1.13, C67 1.48, W62 2.36, W61 2.38, W57 2.43"}, "bader_charges_e": {"W57": 0.44, "Ru65": 0.17, "C66": -0.23, "C67": -0.15, "C68": -0.36, "C69": -0.48}, "work_function_eV": 4.69, "dipole_e_Å": 0.24}], "notes_on_the_results": {"doubts": ["At the path's start Ru65–C67, Ru65–C68 and Ru65–C69 parted already. No saddle was located for that, and one may lie higher."]}}], "rates": {"about": "Rates are by transition-state theory, from each named method's energies on r²SCAN+rVV10's structures, with a value for each temperature. The spread is the range of the methods' logarithms. rev-vdW-DF2 and optB88-vdW are close kin, so their agreement shows little. Gases are ideal, with their translation, rigid rotation, symmetry number and spin. Calculated vibrations are r²SCAN+rVV10's harmonic ones, of the whole molecule and of the surface's light atoms that it engages. A small imaginary one counts as real, and any under 50 cm⁻¹ is raised to that. Estimated vibrations come from a rule of ours, which turns a gas's rigid motions into soft vibrations and is fitted to calculated ones, so their prefactors are only typical ones. On 919 calculated states, most of them outside that fit, it misses the free energy's thermal part by 12% on average (about 13-fold in a rate at 280 °C), and by far more with bulky ligands, so it's shifted to match a like calculated state where there is one. Every site is taken to cover 0.2 nm², to match the calculated one, to ignore its neighbours and to trap each molecule that strikes it while it's empty. Desorption follows from that by detailed balance. “At once” marks a constant over kT/h, about 10¹³ s⁻¹, where this theory fails and no spread is given. A reaction's rate is how fast an unreacted site is converted for good, if that were its only reaction. A product can fall back until its by-product leaves, or until a further step uses it up, which is assumed to take a second. Only the time that a site spends unreacted is counted, so a rate can exceed that step's. An H atom that splits off an arriving molecule on a metal is assumed not to return. The rate includes the wait for a molecule, so it can't exceed the collisions, and methods that all reach that limit may still differ on the barrier. Tunnelling, other conformers and a weakly bound molecule's free gliding are left out, so the spread isn't the whole error. These are single steps on an ideal face, and not rates of growth.", "celsius": [150, 250, 350, 450], "gas_pressure_Pa": 10, "log10_collisions_with_a_site_per_second": [4.2, 4.2, 4.1, 4.1], "the_whole_molecule": {"vibrations": "calculated", "entropy_of_adsorption_J_per_mol_K_at_250_C_and_1_bar": -245, "desorption": {"log10_prefactor_per_second_at_250_C": 20.8, "arrhenius_activation_energy_eV_at_250_C": {"r²SCAN+rVV10": 6.28, "rev-vdW-DF2": 5.48, "optB88-vdW": 5.09}, "log10_rate_constant_per_second": {"r²SCAN+rVV10": [-54.1, -39.7, -30.1, -23.1], "rev-vdW-DF2": [-44.6, -32.0, -23.6, -17.5], "optB88-vdW": [-39.9, -28.3, -20.4, -14.8], "spread": [14.2, 11.4, 9.7, 8.3]}}, "log10_share_of_sites_taken_if_it_did_not_react": {"r²SCAN+rVV10": [0.0, 0.0, 0.0, 0.0], "rev-vdW-DF2": [0.0, 0.0, 0.0, 0.0], "optB88-vdW": [0.0, 0.0, 0.0, 0.0], "spread": [0.0, 0.0, 0.0, 0.0]}}, "reactions": [{"equation": "Ru(tmm)(CO)₃ → C₇H₅O₃Ru* + H*, by C–H scission", "vibrations": "calculated", "over_its_transition_state_from_the_bound_molecule": {"log10_prefactor_per_second_at_250_C": 13.5, "arrhenius_activation_energy_eV_at_250_C": {"r²SCAN+rVV10": 0.26, "rev-vdW-DF2": 0.24, "optB88-vdW": 0.27}, "log10_rate_constant_per_second": {"r²SCAN+rVV10": [10.4, 11.0, 11.4, 11.7], "rev-vdW-DF2": [10.6, 11.2, 11.6, 11.8], "optB88-vdW": [10.3, 10.9, 11.4, 11.7], "spread": [0.3, 0.3, 0.2, 0.1]}}, "log10_reverse_rate_constant_per_second": {"r²SCAN+rVV10": [1.2, 3.6, 5.2, 6.3], "rev-vdW-DF2": [2.3, 4.4, 5.9, 7.0], "optB88-vdW": [2.3, 4.5, 6.0, 7.0], "spread": [0.9, 0.7]}, "log10_chance_that_a_colliding_molecule_reacts_before_it_leaves": {"r²SCAN+rVV10": [0.0, 0.0, 0.0, 0.0], "rev-vdW-DF2": [0.0, 0.0, 0.0, 0.0], "optB88-vdW": [0.0, 0.0, 0.0, 0.0], "spread": [0.0, 0.0, 0.0, 0.0]}, "log10_rate_per_site_per_second_if_it_were_the_only_reaction": {"r²SCAN+rVV10": [4.2, 4.2, 4.1, 4.1], "rev-vdW-DF2": [4.2, 4.2, 4.1, 4.1], "optB88-vdW": [4.2, 4.2, 4.1, 4.1], "spread": [0.0, 0.0, 0.0, 0.0]}}, {"equation": "Ru(tmm)(CO)₃ → Ru(tmm)(CO)₂* + CO*", "note": "By r²SCAN+rVV10 at 150 °C its product mostly falls back, so its rate rests on the assumed further step, and would be higher if that is quicker, as when its parts move apart on the metal or one of them desorbs.", "vibrations": "calculated and estimated", "over_its_transition_state_from_the_bound_molecule": {"log10_prefactor_per_second_at_250_C": 13.6, "log10_rate_constant_per_second": {"r²SCAN+rVV10": [8.7, 9.6, 10.3, 10.7], "rev-vdW-DF2": [8.6, 9.6, 10.2, 10.7], "optB88-vdW": [8.9, 9.8, 10.4, 10.8], "spread": [0.3, 0.2, 0.2, 0.1]}}, "log10_rate_per_site_per_second_if_it_were_the_only_reaction": {"r²SCAN+rVV10": [2.7, 2.3, 2.0], "rev-vdW-DF2": [2.4, 2.0, 1.6, 1.4], "optB88-vdW": [2.7, 2.2, 1.8, 1.6]}}, {"equation": "Ru(tmm)(CO)₃ → Ru(CO)₃* + tmm*", "note": "By r²SCAN+rVV10 at 350 °C its product mostly falls back, so its rate rests on the assumed further step, and would be higher if that is quicker, as when its parts move apart on the metal or one of them desorbs.", "vibrations": "calculated and estimated", "over_its_transition_state_from_the_bound_molecule": {"log10_prefactor_per_second_at_250_C": 13.5, "log10_rate_constant_per_second": {"rev-vdW-DF2": [2.2, 4.3, 5.8, 6.9], "optB88-vdW": [3.0, 5.0, 6.4, 7.4]}}, "log10_rate_per_site_per_second_if_it_were_the_only_reaction": {"r²SCAN+rVV10": [2.9, 2.6, 2.3], "rev-vdW-DF2": [2.1, 2.6, 2.2, 1.9], "optB88-vdW": [2.8, 2.5, 2.1, 1.8]}}]}, "notes_on_the_results": {"doubts": ["The bound molecule has a bond far longer than in the gas (Ru–C, by 74%), so it's only loosely called whole. Its binding, and the barriers that count from it, are those of a molecule that has already opened or partly come apart."]}, "run_times": ["placing of the adsorbate's starts, by geometry alone: 3 s on 4 vCPUs (AMD EPYC).", "relaxations with a learned potential, and not DFT, 2 runs (81 atoms): 2 to 33 s each on one shared H100.", "anneals by molecular dynamics, and relaxations with a learned potential, and not DFT, 4 runs (81 atoms): 40 to 74 s each on one shared H100.", "search for poses with the learned potential PET-MAD-S 1.6.0 and D3 (81 atoms): 873 s on 16 vCPUs (AMD EPYC).", "r²SCAN+rVV10 relaxation, with the learned potential PET-MAD choosing the steps, 9 runs (64 to 81 atoms): 108 to 388 s each on 16 vCPUs (AMD EPYC).", "r²SCAN+rVV10 single point, with a search for lower electronic states, 13 runs (64 to 81 atoms): 536 to 1,067 s each on 16 vCPUs (AMD EPYC).", "r²SCAN+rVV10 relaxation of a molecule in the DFT code, with the learned potential PET-MAD choosing the steps (17 atoms): 42 s on 8 vCPUs (AMD EPYC).", "r²SCAN+rVV10 single point of a molecule in the DFT code, with a search for lower electronic states (17 atoms): 45 s on 8 vCPUs (AMD EPYC).", "search for the step's paths with the learned potential PET-MAD and D3(BJ), 3 runs (81 atoms): 1,440 to 3,234 s each on 16 vCPUs (AMD EPYC, Intel Xeon).", "r²SCAN+rVV10 search for saddles and their ends in the DFT code, with the learned potential PET-MAD choosing the steps, 3 runs (81 atoms): 1,712 to 4,954 s each on 16 vCPUs (AMD EPYC, Intel Xeon).", "rev-vdW-DF2 single point, with a search for lower electronic states, 4 runs (64 to 81 atoms): 257 to 582 s each on 16 vCPUs (AMD EPYC).", "optB88-vdW single point, with a search for lower electronic states, 4 runs (64 to 81 atoms): 330 to 913 s each on 16 vCPUs (AMD EPYC, Intel Xeon).", "RPBE single point, with a search for lower electronic states, 4 runs (64 to 81 atoms): 257 to 488 s each on 16 vCPUs (AMD EPYC).", "rev-vdW-DF2 single point of a molecule in the DFT code, with a search for lower electronic states (17 atoms): 36 s on 8 vCPUs (AMD EPYC).", "optB88-vdW single point of a molecule in the DFT code, with a search for lower electronic states (17 atoms): 38 s on 8 vCPUs (AMD EPYC).", "RPBE single point of a molecule in the DFT code, with a search for lower electronic states (17 atoms): 17 s on 8 vCPUs (AMD EPYC).", "rev-vdW-DF2 single points on 3 structures in the DFT code, with a search for lower electronic states, 3 runs (81 atoms): 1,020 to 1,687 s each on 16 vCPUs (AMD EPYC).", "optB88-vdW single points on 3 structures in the DFT code, with a search for lower electronic states, 3 runs (81 atoms): 1,048 to 1,477 s each on 16 vCPUs (AMD EPYC).", "RPBE single points on 3 structures in the DFT code, with a search for lower electronic states, 3 runs (81 atoms): 938 to 1,203 s each on 16 vCPUs (AMD EPYC).", "r²SCAN+rVV10 force constants by finite differences in the DFT code, 8 runs (81 atoms): 2,894 to 4,021 s each on 16 vCPUs (AMD EPYC).", "r²SCAN+rVV10 force constants by finite differences in the DFT code (17 atoms): 810 s on 8 vCPUs (AMD EPYC)."]}